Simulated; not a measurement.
{"formula": "NaYbP2S6", "space_group": "P-1", "property": "a calculation that gave no result", "of": "relaxed structure and ground state", "method": {"name": "HSEsol", "program": "dft", "in_general": "The crystal is relaxed with density functional theory in a plane-wave PAW code, using HSEsol, a hybrid of PBEsol with a quarter of exact exchange at short range, with spin. DFT starts from a learned potential's guess (PET-MAD or PET-OMat) where that lies near the starting structure, and from the starting structure too where the guess goes far. A few collinear magnetic orders are tried wherever a moment survives, and the relaxation keeps the starting symmetry unless such an order lowers it. All this is at 0 K, for perfectly ordered crystals, without zero-point energy, spin–orbit coupling, a Hubbard U or long-range dispersion forces. Here r²SCAN relaxes each crystal first and searches its magnetic orders. HSEsol then relaxes it again on a coarser k-mesh, and its energy is corrected to the usual mesh by the change that r²SCAN shows between the two. In HSE06, where we tested it, that leaves an error of about 2 meV per atom in an insulator, and up to 20 in a metal. Where both functionals give a crystal no moments and a gap of over 0.15 eV, and r²SCAN shows that the coarser mesh displaces its structure, that is corrected in the same way."}, "notes": ["Its times may leave out other runs that it had begun."], "structure": {"relaxed_in": null, "starting_structure": "a measured one from the Crystallography Open Database", "before_relaxation": {"space_group": "P-1", "cell": {"a": 6.824, "b": 7.037, "c": 9.107, "alpha": 87.17, "beta": 87.62, "gamma": 88.3}, "sites": [["Na", "2i", 0.0317, 0.1023, 0.2323], ["Yb", "2i", 0.4727, 0.6186, 0.2441], ["P", "2i", 0.15, 0.536, 0.5269], ["P", "2i", 0.4341, 0.8913, 0.9355], ["S", "2i", 0.153, 0.5268, 0.7489], ["S", "2i", 0.2023, 0.7959, 0.059], ["S", "2i", 0.2029, 0.7916, 0.4293], ["S", "2i", 0.3329, 0.3335, 0.4425], ["S", "2i", 0.3536, 0.3193, 0.0595], ["S", "2i", 0.3762, 0.0191, 0.7402]]}}, "notes_on_the_results": {"notes": ["The electrons did not reach self-consistency."]}, "run_times": {"this_calculation": ["r²SCAN single point, 23 runs: from 11 s (20 atoms, 72 k-points, light settings) to 14 min (40 atoms, 36 k-points, spin-polarised, light settings) on 16 vCPUs, summing to 2.5 h.", "r²SCAN single point, 3 runs (spin-polarised): from 6.7 min (20 atoms, 200 k-points) to 27 min (40 atoms, 108 k-points) on 32 vCPUs, summing to 44 min.", "r²SCAN relaxation, 3 runs (20 atoms, spin-polarised): from 2.5 min (36 k-points, 5 steps) to 31 min (90 k-points, 9 steps) on 16 vCPUs, summing to 48 min.", "r²SCAN single point, with its SCF unconverged, 2 runs (spin-polarised): 4.0 min (20 atoms, 200 k-points) and 24 min (40 atoms, 108 k-points) on 16 vCPUs.", "HSEsol single point (20 atoms, 16 k-points, spin-polarised): 18 min on 16 vCPUs (AMD EPYC).", "HSEsol single point (40 atoms, 8 k-points, spin-polarised): 39 min on 32 vCPUs (Intel Xeon).", "HSEsol relaxation, with its SCF unconverged, 2 runs (40 atoms, 8 k-points, spin-polarised): 5.0 to 5.9 min each on 32 vCPUs (Intel Xeon).", "Together these used 115 vCPU-hours."]}}